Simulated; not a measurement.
{"step": "Ru(C2H5)Cp(CO)2* → Ru(C2H4)Cp(CO)2* + H*", "covered_by": "C2H5*, 5 in the cell, or 3.1 a nm²", "abbreviations": {"Cp": "cyclopentadienyl, C5H5"}, "face": "Ru(0001)", "about": "Part of a network of reactions for the thermal atomic layer deposition of Ru on itself. The slab was cut from the crystal at rev-vdW-DF2's lattice (a = 2.711, c = 4.276 Å), and is 6.4 Å thick, with its lowest 50% of atoms held. In rev-vdW-DF2's tests of this slab with Cl, CO and an adatom, a finer k-mesh than the energies' moved an energy of adsorption by up to 0.01 eV (0.5%), a wider cell (where the site was the same) by 0.01 eV (0.6%), and more held layers by 0.07 eV (3.3%), where the percentages are of those energies' mean size.", "method": "Plane-wave PAW DFT in our DFT code. rev-vdW-DF2 made the structures and vibrations, from starts that learned potentials proposed, and r²SCAN+rVV10, optB88-vdW and RPBE are single points on those structures. optB88-vdW is close kin to rev-vdW-DF2, so their agreement shows little. RPBE has no dispersion, so it binds large fragments too weakly, to the slab and to each other. A star marks what is adsorbed. Energies are electronic, with no zero-point energy unless they say so. PET-MAD ran with D3 dispersion. The slab is Ru100, with its lowest 50 atoms held, in a cell of 1.59 nm² by 25 Å, with a dipole correction. Its k-mesh is 2×2 shifted for structures and 3×3 shifted for energies, which are extrapolated from a Gaussian smearing of 0.2 eV. Each energy had a search for lower electronic states. rev-vdW-DF2's also tested for a magnet, and the other methods have spin only where it found one. In a bond or a structure the slab's atoms are marked (s) and the layer's (l), and z is from the slab's highest atom under the layer alone. Atoms count as bonded within 1.22 times the sum of their covalent radii plus 0.1 Å, and hollows of different stacking aren't told apart. Wavenumbers are with the slab held still, so by the reduced mass the stretch of a bond to one of its atoms is too low, by up to about half where that atom is much the lighter. The layer is held still too, so the stretch of a heavy atom's bond to one of its light atoms can be several times too low. The layer's copies are spectators, and whatever the equation names is added to them. Every structure has that same count, which stay whole on the slab but are arranged anew, and its energy is taken against the layer alone, as its own search arranged it, which needn't be the lowest way. What is added can squeeze the spectators into the rest of a small cell, which can cost more than on a wide face at this coverage. Only a metal atom that is added, bare or in a complex, may bond to spectators, and not if one of its ligands is their like. Any other bond to one counts as another species, and so as another step. Whether such a layer would form, or last at a process's temperature, isn't tested here. Each reactant and product is at its lowest found, in a cell of its own with the whole layer. But Ru(C2H5)Cp(CO)2* was sought by landing the free molecule, so a lower form may lie behind a barrier. A path may pass through such a form, and the values still count from the given one.", "the_layer_alone_in_rev-vdW-DF2": {"copies_by_their_bonds": {"C to 3 Ru; H to 1 Ru (×2)": 4, "C to 2 Ru; H to 1 Ru": 1}}, "search": "The learned potential PET-MAD began 18 scans and 40 guesses with the bonds half made, tried tops in 112 further arrangements of the spectators, and refined the lowest. DFT tried 4 of its lowest paths, and a lower one may exist. Moves between sites, of the spectators too, are taken to be faster than the step.", "known_errors": ["Against 15 barriers of small molecules on Ru, Rh, Ir and NiAl, derived from measurements (three are those of functionals that match molecular beams, one of them RPBE), the mean absolute error was 0.41 eV (46% of the mean size) in rev-vdW-DF2, 0.50 (55%) in r²SCAN+rVV10, 0.35 (39%) in optB88-vdW and 0.16 (18%) in RPBE. On average rev-vdW-DF2 put the 7 from the gas 0.56 eV (77%) too low, the 5 splittings on the surface 0.29 eV (31%) too low and the 3 recombinations 0.28 eV (22%) too high. In rev-vdW-DF2, 29 differences between them of over 0.2 eV (0.87 on average) were 58% off, and 86% had the right sign. So rev-vdW-DF2 missed our pass mark (0.2 eV and 25%, with differences under 50% off and 85% right in sign). RPBE met it. Trends between faces are barely tested. No measured case had a halogen, a precursor or a large ligand, or was on Mo or a silicide.", "In all 26 whole reactions that were checked against tabulated enthalpies (of metal halides, carbonyls and RuO₄), all four methods put the way from the gaseous precursor to the film too far uphill, by a mean 1.6 to 1.9 eV a molecule (47% to 57% of the mean size). Their spread doesn't show this error, and how it's shared among the steps is unknown.", "That check is of clean faces. Among spectators only two values were checked, water's binding among O on Ru and CO's barrier to burning among O on Rh (with 0.44 of a layer, against the measured 0.5), and the mean absolute error was 0.18 eV (20% of the mean size) in rev-vdW-DF2, 0.33 (37%) in r²SCAN+rVV10, 0.18 (21%) in optB88-vdW and 0.27 (30%) in RPBE. These are too few for a pass.", "A lower arrangement may exist. A fragment that is no step's reactant has seldom had such a start.", "Of 161 random states and tops on covered faces, a search twice as long from another seed found one lower by over 0.1 eV for 29 (18%), by 1.12 eV at most, and only a higher one for 25. It found one for 1 of the 2 that had none.", "In 14 random cases with no spin in the narrower cells, VASP's r²SCAN+rVV10 gave the saddles' heights over their two ends within 0.008 eV of this program's on average (1.0% of their mean size), and 0.04 eV at worst."], "outcome": "The top is a saddle that was converged on DFT's forces, with a negative curvature along its mode. DFT relaxations from its two sides gave the structures before and after it. Those could stop at 0.05 eV/Å, so either may be a shelf and no true minimum.", "top_above_the_reactants_eV": {"covered": {"rev-vdW-DF2": 1.15, "r²SCAN+rVV10": 1.19, "optB88-vdW": 1.07, "RPBE": 1.4, "range": "0.33 eV, 27% of their mean size (0.12 eV without RPBE)"}, "clean": {"rev-vdW-DF2": 0.7, "r²SCAN+rVV10": 0.72, "optB88-vdW": 0.76, "RPBE": 0.98}}, "top_above_the_free_molecule_eV": {"covered": {"rev-vdW-DF2": -1.58, "r²SCAN+rVV10": -2.06, "optB88-vdW": -1.68, "RPBE": 1.58, "range": "3.64 eV, 211% of their mean size (0.48 eV without RPBE)", "signs": "differ, but only by RPBE's"}, "clean": {"rev-vdW-DF2": -2.11, "r²SCAN+rVV10": -2.6, "optB88-vdW": -1.88, "RPBE": 0.64}}, "rise_of_the_top_from_the_clean_face_eV": {"rev-vdW-DF2": 0.53, "r²SCAN+rVV10": 0.54, "optB88-vdW": 0.2, "RPBE": 0.94, "range": "0.74 eV, 134% of their mean size (0.34 eV without RPBE)", "signs": "agree"}, "rates": {"about": "By transition-state theory, at kT/h over the highest in free energy of the top and the two sides, with no tunnelling, diffusion or count of equivalent paths. Where two fragments meet, a constant is per site, and is to be multiplied by both coverages. The adsorbate's atoms vibrate harmonically on a rigid slab, with imaginary modes and those under 50 cm⁻¹ raised to that, which understates the entropy of what is loosely bound. They leave out the layer's own vibrations and the entropy of its arrangements. The products apart have no energy here, so no rise to them is counted.", "°C": [200, 300, 400], "forward": {"rev-vdW-DF2_zero_point_change_to_the_top_eV": -0.2, "rev-vdW-DF2_prefactor_over_the_top_at_300_°C_per_s": "5.5e+12", "log10_rate_constant_per_s": {"rev-vdW-DF2": [2.6, 4.4, 5.7], "r²SCAN+rVV10": [2.2, 4.1, 5.4], "optB88-vdW": [3.4, 5.1, 6.3], "RPBE": [-0.1, 2.2, 3.9], "range": [3.5, 2.9, 2.4], "range_without_RPBE": [1.2, 1.0, 0.9]}}, "from_the_gas": {"about": "Of an ideal gas that is trapped at every collision, and then either leaves or takes this step, on 15 sites a nm². It assumes a free way to where the path begins, which may be a ready hole in the layer, so the real chance may be orders of magnitude lower.", "collisions_per_site_and_s_at_10_Pa": [5100.0, 4600.0, 4300.0], "log10_chance_per_collision_if_the_way_in_is_free": {"rev-vdW-DF2": [0.0, 0.0, 0.0], "r²SCAN+rVV10": [0.0, 0.0, 0.0], "optB88-vdW": [0.0, 0.0, 0.0], "RPBE": [-22.0, -19.3, -17.3], "range": [22.0, 19.3, 17.3], "range_without_RPBE": [0.0, 0.0, 0.0]}}}, "in_rev-vdW-DF2": {"apart": {"Ru(C2H5)Cp(CO)2*": "Ru to 3 Ru; C to 3 Ru (×2); O to 1 Ru (×2)"}, "along_the_path": {"before": {"eV_against_the_top_on_the_structures_mesh": -0.6, "parting_C5–H6_Å": 1.12, "bonded": "Ru to 2 Ru; C to 2 Ru; O to 1 Ru (×2); C to 3 Ru"}, "top": {"eV_against_the_top_on_the_structures_mesh": 0.0, "parting_C5–H6_Å": 1.57, "bonded": "Ru to 2 Ru; C to 1 Ru; H to 1 Ru; C to 2 Ru; O to 1 Ru (×2); C to 3 Ru"}, "after": {"eV_against_the_top_on_the_structures_mesh": -0.72, "parting_C5–H6_Å": 2.71, "bonded": "Ru to 3 Ru; C to 2 Ru; H to 3 Ru; H to 1 Ru; C to 3 Ru (×2); O to 1 Ru (×2)"}}, "at_the_top": {"bonds_to_the_slab_Å": {"Ru1–Ru(s)": [2.78, 2.81], "C5–Ru(s)": [2.33], "H6–Ru(s)": [1.71], "C19–Ru(s)": [1.96, 2.52], "O20–Ru(s)": [2.31], "C21–Ru(s)": [2.05, 2.12, 2.39], "O22–Ru(s)": [2.17]}, "own_bonds_Å": {"Ru1–C2": 2.21, "C2–C5": 1.52, "Ru1–C9": 2.35, "Ru1–C11": 2.3, "C9–C11": 1.43, "Ru1–C13": 2.23, "C11–C13": 1.42, "Ru1–C15": 2.21, "C13–C15": 1.44, "Ru1–C17": 2.29, "C9–C17": 1.42, "C15–C17": 1.43, "Ru1–C19": 2.02, "C19–O20": 1.24, "Ru1–C21": 2.12, "C21–O22": 1.28}, "bader_charge_e": -1.1, "bader_charges_e": {"Ru1": 0.68, "C2": -0.12, "C5": -0.15, "C9": -0.09, "C11": -0.09, "C13": -0.09, "C15": -0.1, "C17": -0.09, "C19": 0.52, "O20": -1.12, "C21": 0.3, "O22": -1.07}, "work_function_eV": {"the_layer_alone": 3.94, "with_it": 3.81}, "wavenumbers_cm-1": "966i 52 53 66 94 123 138 142 154 190 219 270 275 290 298 301 321 328 346 364 385 413 421 456 503 564 570 592 709 745 785 808 812 817 825 889 895 954 987 993 997 1025 1039 1046 1106 1124 1190 1240 1256 1336 1344 1372 1399 1403 1410 1474 1665 2894 2913 2939 2964 3080 3136 3142 3150 3157", "to_the_nearest_spectators_Å": ["H6–H(l) 2.38", "H18–H(l) 2.50", "O20–H(l) 2.77"], "structure_Å": "Ru1 0.00 0.00 2.44; C2 -1.23 -1.73 3.08; H3 -1.55 -1.43 4.09; H4 -0.51 -2.56 3.18; C5 -2.47 -2.16 2.32; H6 -1.71 -3.03 1.25; H7 -3.23 -1.37 2.30; H8 -2.93 -3.05 2.79; C9 1.52 1.63 3.20; H10 2.17 2.23 2.56; C11 1.84 0.35 3.76; H12 2.76 -0.21 3.58; C13 0.74 -0.09 4.54; H14 0.69 -1.02 5.10; C15 -0.30 0.90 4.44; H16 -1.27 0.87 4.92; C17 0.20 1.96 3.61; H18 -0.35 2.85 3.33; C19 -1.69 0.84 1.73; O20 -2.52 1.65 2.16; C21 1.12 -1.50 1.45; O22 2.09 -2.13 2.00; Ru(s) -1.33 -0.03 0.00; Ru(s) 1.38 0.02 -0.01; Ru(s) -2.69 -2.38 0.01; Ru(s) -2.71 2.31 -0.04; Ru(s) -0.01 -2.38 -0.02; Ru(s) 2.74 -2.40 -0.06; H(l) -1.26 -5.29 1.83; H(l) 0.26 5.23 3.77; H(l) -5.21 2.28 1.97"}}, "notes": ["In RPBE the reactant lies above the free molecule at this structure, so barriers and rates from that state mean little there."], "doubts": ["The barrier to getting through the layer from the gas has no estimate here, and may be what limits this step."], "run_times": ["a search for a fragment's layers with the learned potential PET-MAD (226 atoms): 10,704 s on 16 vCPUs (Intel Xeon).", "anneals by molecular dynamics, and relaxations with a learned potential, and not DFT (135 atoms): 121 s on one shared H100.", "relaxations with a learned potential, and not DFT (135 atoms): 3 s on one shared H100.", "rev-vdW-DF2 relaxation of a slab in our DFT code, 4 runs (135 atoms): 210 to 1,874 s each on 16 vCPUs (AMD EPYC, Intel Xeon).", "rev-vdW-DF2 single point on a slab in our DFT code, with a search for lower electronic states, 3 runs (135 to 157 atoms): 62 to 3,025 s each on 16 vCPUs (AMD EPYC, Intel Xeon).", "a search for a fragment's poses with the learned potential PET-MAD (122 atoms): 853 s on 16 vCPUs (AMD EPYC).", "a search for a step's saddles with the learned potential PET-MAD, 2 runs (122 to 157 atoms): 1,455 to 5,133 s each on 16 vCPUs (AMD EPYC, Intel Xeon).", "a search for a fragment's poses among spectators with the learned potential PET-MAD (157 atoms): 1,832 s on 16 vCPUs (AMD EPYC).", "rev-vdW-DF2 search for a saddle and its ends in our DFT code, with the learned potential PET-MAD choosing the steps (157 atoms): 5,738 s on 16 vCPUs (Intel Xeon).", "r²SCAN+rVV10 single point on a slab in our DFT code, with a search for lower electronic states, 2 runs (135 to 157 atoms): 518 to 1,338 s each on 16 vCPUs (AMD EPYC, Intel Xeon).", "optB88-vdW single point on a slab in our DFT code, with a search for lower electronic states, 2 runs (135 to 157 atoms): 120 to 190 s each on 16 vCPUs (AMD EPYC, Intel Xeon).", "RPBE single point on a slab in our DFT code, with a search for lower electronic states, 2 runs (135 to 157 atoms): 105 to 193 s each on 16 vCPUs (AMD EPYC, Intel Xeon).", "rev-vdW-DF2 force constants of an adsorbate by finite differences in our DFT code, 4 runs (157 atoms): 1,567 to 3,267 s each on 16 vCPUs (AMD EPYC, Intel Xeon)."]}